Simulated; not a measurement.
{"formula": "NiFe2(PO4)3", "space_group": "R-3c", "property": "plasma frequency and Fermi velocity", "method": {"name": "r²SCAN+U (U = 2.4 eV on Ni and 2.5 eV on Fe)", "program": "The DFT code and BoltzTraP2 26.3.1", "known_error": "In our tests on 28 metals, its plasma frequencies missed the measured ones by 13% in the median and were mostly too high, most of all in the magnets Fe and FeSn, at 1.7 and 2.6 times the measured."}, "notes": ["BoltzTraP2 interpolated the bands from 146 irreducible k-points. The sums over the Fermi surface are at 300 K, without spin–orbit coupling. The plasma frequency is Drude's, unscreened. All electrons are taken to have one mean free path λ, which isn't calculated. Correlations that make electrons heavier are left out.", "These figures depend on the U, and this method can leave a real Mott insulator metallic.", "These are the figures of the magnetic order that is given, and can change much with that order.", "The remaining notes are on the crystal's structure and ground state.", "r²SCAN+U can choose the wrong magnetic order, or give one to a crystal that really has none."], "caution": "The crystal's structure or ground state is in some doubt; see the notes after the results.", "values": {"plasma_frequency_eV": 1.05, "rms_fermi_velocity_1e5_m_per_s": 1.06, "resistivity_times_mean_free_path_1e-16_ohm_m2": 50.8, "lowest_plasma_frequency_eV": 0.91, "highest_plasma_frequency_eV": 1.12, "resistivity_times_mean_free_path_along_best_axis_1e-16_ohm_m2": 46.3, "resistivity_times_mean_free_path_along_worst_axis_1e-16_ohm_m2": 62.9, "spin_polarisation_of_current_percent": 10}, "structure": {"cell": {"a": 8.539, "c": 20.383}, "sites": [["Ni", "6b", 0, 0, 0], ["Fe", "12c", 0, 0, 0.144], ["P", "18e", 0.2966, 0, 0.25], ["O", "36f", 0.0092, 0.2014, 0.3116], ["O", "36f", 0.0148, 0.1802, 0.926]], "relaxed_in": "r²SCAN+U (U = 2.4 eV on Ni and 2.5 eV on Fe)", "starting_structure": "a calculated one from the Materials Project"}, "ground_state": {"method": "r²SCAN+U", "program": "dft", "energy_above_hull_meV_per_atom": 67, "magnetic_order": "ferromagnetic"}, "notes_on_the_results": {"notes": ["The plasma frequency is 1.12 eV in the ab plane and 0.91 along c, with a root mean square of 1.05.", "The resistivity times λ is 46.3 × 10⁻¹⁶ Ω m² in the ab plane and 62.9 along c, with a harmonic mean of 50.8.", "The mean plasma frequency is 0.78 eV for the majority spin and 0.71 eV for the minority spin, which add in squares. In these sums the two spins have 0.33 and 0.12 states per eV and atom, with root-mean-square velocities of 0.91 and 1.40 × 10⁵ m/s. With one relaxation time, the current's spin polarisation is 10%, in favour of the majority spin.", "The remaining notes are on the crystal's structure and ground state.", "The ground state's Fermi level lies about 0.2 eV below a gap of about 2.4 eV, with 2 holes between them for every 36 atoms.", "The crystal comes out as a metal with its U, which suits insulators: a U favours moments, and an order of charges or orbitals that would open a gap can be missed."]}, "run_times": {"this_property": ["r²SCAN+U single point with band energies, 7 runs (36 atoms, 6×6×6 k-mesh, spin-polarised): from 44 s (bands at 32 k-points) to 2.1 min (bands at 160 k-points) on 16 vCPUs (AMD EPYC), summing to 11 min.", "BoltzTraP2, band interpolation and Boltzmann transport, 3 runs (36 atoms, 18 bands): from 4 s (32 irreducible k-points) to 5 s (146 irreducible k-points) on 4 vCPUs (AMD EPYC), summing to 13 s.", "Together these used 2.9 vCPU-hours."]}}